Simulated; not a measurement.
{"series": "In adatoms on faces of Ag", "what_changes": "the face", "about": "These values are gathered from the members' own records, and the series may have further members that aren't given here. A pair of members is compared in the methods that have both. The methods disagree on it if two put it in opposite orders, each by more than any stated margin, and it's otherwise too close to tell if one is within that margin. Signs are counted likewise. A percentage is null where the mean size is within the margin. Agreement between methods doesn't show that they're right.", "quantities": [{"quantity": "barrier for hopping, in the easiest direction, in eV", "methods_and_checks": ["Plane-wave PAW in the DFT code. Sites and paths were searched on a learned potential that was corrected to each member's first method, and were converged in every semilocal one, while any hybrid's values are single points. A barrier for hopping is the highest saddle on the lowest route that was found from the adatom's lowest site to a copy of it, less that site's energy. On flat faces, mostly of metals, r²SCAN+rVV10's barriers have a median error of 26% against 87 measurements, which misses our mark of 20%."], "members": [{"member": "Ag(100)", "r²SCAN+rVV10": 0.338, "PBEsol": 0.353, "RPBE": 0.222}, {"member": "Ag(110)", "r²SCAN+rVV10": 0.207, "PBEsol": 0.228, "RPBE": 0.143}, {"member": "Ag(111)", "r²SCAN+rVV10": 0.035, "PBEsol": 0.042, "RPBE": 0.02}], "agreement": {"margin": 0.02, "all methods": {"on_each_member's_sign": {"agree": 2, "disagree": 0, "too_close_to_tell": 1}, "on_each_pair's_order": {"agree": 3, "disagree": 0}}, "PBEsol against r²SCAN+rVV10": {"on_each_member's_sign": {"agree": 3, "disagree": 0}, "on_each_pair's_order": {"agree": 3, "disagree": 0}, "mean_difference": 0.0143, "mean_absolute_difference_as_percent_of_the_mean_size": 7.4, "mean_absolute_difference_in_changes_between_members_as_percent_of_their_mean_size": 4.6}, "RPBE against r²SCAN+rVV10": {"on_each_member's_sign": {"agree": 2, "disagree": 0, "too_close_to_tell": 1}, "on_each_pair's_order": {"agree": 3, "disagree": 0}, "mean_difference": -0.065, "mean_absolute_difference_as_percent_of_the_mean_size": 33.6, "mean_absolute_difference_in_changes_between_members_as_percent_of_their_mean_size": 33.3}}}, {"quantity": "barrier for exchange with a surface atom, in eV", "methods_and_checks": ["Plane-wave PAW in the DFT code. Sites and paths were searched on a learned potential that was corrected to each member's first method, and were converged in every semilocal one, while any hybrid's values are single points. In an exchange the adatom takes a surface atom's place, and that atom becomes the adatom. On flat faces, mostly of metals, r²SCAN+rVV10's barriers have a median error of 26% against 87 measurements, which misses our mark of 20%."], "members": [{"member": "Ag(100)", "r²SCAN+rVV10": 0.598, "PBEsol": 0.633, "RPBE": 0.431}, {"member": "Ag(110)", "r²SCAN+rVV10": 0.223, "PBEsol": 0.254, "RPBE": 0.174}], "agreement": {"margin": 0.02, "all methods": {"on_each_member's_sign": {"agree": 2, "disagree": 0}, "on_each_pair's_order": {"agree": 1, "disagree": 0}}, "PBEsol against r²SCAN+rVV10": {"on_each_member's_sign": {"agree": 2, "disagree": 0}, "on_each_pair's_order": {"agree": 1, "disagree": 0}, "mean_difference": 0.033, "mean_absolute_difference_as_percent_of_the_mean_size": 8.0, "mean_absolute_difference_in_changes_between_members_as_percent_of_their_mean_size": 1.1}, "RPBE against r²SCAN+rVV10": {"on_each_member's_sign": {"agree": 2, "disagree": 0}, "on_each_pair's_order": {"agree": 1, "disagree": 0}, "mean_difference": -0.108, "mean_absolute_difference_as_percent_of_the_mean_size": 26.3, "mean_absolute_difference_in_changes_between_members_as_percent_of_their_mean_size": 31.5}}}, {"quantity": "adsorption energy, in eV", "methods_and_checks": ["Plane-wave PAW in the DFT code. Sites and paths were searched on a learned potential that was corrected to each member's first method, and were converged in every semilocal one, while any hybrid's values are single points. An adsorption energy is from the clean slab and the free atom, and is negative where the atom binds. Against 26 measured adsorption energies of metal atoms, nearly all on metals, r²SCAN+rVV10's median error is 26% (0.53 eV; always guessing the measured median gives 15%), and it binds too strongly in 21. That misses our mark of 10%."], "members": [{"member": "Ag(100)", "r²SCAN+rVV10": -2.773, "PBEsol": -2.846, "RPBE": -1.995}, {"member": "Ag(110)", "r²SCAN+rVV10": -3.01, "PBEsol": -3.072, "RPBE": -2.123}, {"member": "Ag(111)", "r²SCAN+rVV10": -2.413, "PBEsol": -2.515, "RPBE": -1.706}], "agreement": {"margin": 0.02, "all methods": {"on_each_member's_sign": {"agree": 3, "disagree": 0}, "on_each_pair's_order": {"agree": 3, "disagree": 0}}, "PBEsol against r²SCAN+rVV10": {"on_each_member's_sign": {"agree": 3, "disagree": 0}, "on_each_pair's_order": {"agree": 3, "disagree": 0}, "mean_difference": -0.079, "mean_absolute_difference_as_percent_of_the_mean_size": 2.9, "mean_absolute_difference_in_changes_between_members_as_percent_of_their_mean_size": 6.7}, "RPBE against r²SCAN+rVV10": {"on_each_member's_sign": {"agree": 3, "disagree": 0}, "on_each_pair's_order": {"agree": 3, "disagree": 0}, "mean_difference": 0.791, "mean_absolute_difference_as_percent_of_the_mean_size": 28.9, "mean_absolute_difference_in_changes_between_members_as_percent_of_their_mean_size": 30.2}}}]}